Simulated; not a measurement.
{"formula": "Ca2Ag", "space_group": "Pnma", "property": "Bader charges", "method": {"name": "r²SCAN, with Bader's analysis of the density", "program": "our DFT code", "known_error": "In our tests on over 100 crystals, our DFT code's and VASP's mean charges of an element differed by 0.01 e in the median, and by about 0.3 e at most, in perchlorates, where our DFT code's match a calculation with all the electrons."}, "notes": ["Sites are numbered by element in the order of the structure's list, and are given only where an element's atoms differ by 0.05 e or more.", "A Bader charge is not an oxidation state: in a salt it's usually smaller, and in an alloy it also counts how the atoms share the space.", "Our own script averages the atoms' charges, and gives any maximum of the density on a bond between two like atoms of a non-metal or metalloid to those atoms.", "Electrons between the atoms, as in an electride, count as an atom's unless the density has a maximum there."], "values": {"mean_charges_e": {"Ca": 0.88, "Ag": -1.77}, "charges_of_unlike_sites_e": {"Ca1": 1.19, "Ca2": 0.57}, "mean_basin_volumes_Å3": {"Ca": 27.6, "Ag": 44.2}}, "structure": {"cell": {"a": 6.186, "b": 4.434, "c": 14.509}, "sites": [["Ca", "4c", 0.131, 0.25, 0.0956], ["Ca", "4c", 0.3659, 0.25, 0.8335], ["Ag", "4c", 0.1366, 0.25, 0.4813]], "relaxed_in": "r²SCAN", "starting_structure": "a guess, made by putting other elements into another crystal's structure, and relaxing or resizing it with learned potentials"}, "ground_state": {"method": "r²SCAN", "program": "our DFT code", "energy_above_hull_meV_per_atom": 30, "magnetic_order": "none"}, "notes_on_the_results": {"notes": ["The remaining notes are on the crystal's structure and ground state.", "Another structure of this formula, one from Alexandria in space group Pnma too but with its atoms arranged differently, lies 19 meV per atom below the crystal."]}, "run_times": {"this_property": ["Our DFT code, r²SCAN single point with Bader charges (12 atoms, 240 k-points): 41 s on 16 vCPUs (Intel Xeon)."]}}